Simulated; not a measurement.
{"formula": "C3H3CsN2O3S", "space_group": "P2_1/c", "property": "electronic permittivity and Born charges", "method": {"name": "HSE06 perturbation theory, with the ions held, on the structure from r²SCAN+rVV10", "program": "dft", "known_error": "In our tests of HSE06 on 19 crystals without moments, the electronic permittivity was typically 2% from the measured one, and at worst 35% too low, but no tested crystal was molecular or hydrogen-bonded."}, "notes": ["The indices and the reflectance, at normal incidence, hold well below the gap and above the vibrations, and the polarisability is by Clausius and Mossotti's relation. A single permittivity is a mean over directions, and the single index and the reflectance follow from the mean electronic permittivity. The principal indices are listed lowest first, and the birefringence is their spread.", "Tensors have x along a and y in the plane of a and b, and a Born tensor is that of the atom at its site's listed position, with a row for each direction of the field. An element's sites are numbered in the structure's order.", "The structure's stability wasn't tested in HSE06.", "The remaining notes are on the crystal's structure and ground state.", "The gap in r²SCAN+rVV10 is typically 20 to 30% too narrow, by our tests."], "values": {"electronic_permittivity": 2.51, "refractive_index": 1.58, "principal_refractive_indices": [1.559, 1.564, 1.628], "birefringence": 0.069, "reflectance_below_the_gap": 0.051, "electronic_polarisability_Å3_per_formula_unit": 13.5, "electronic_permittivity_tensor": [[2.65, 0, -0.02], [0, 2.45, 0], [-0.02, 0, 2.43]], "born_charges_e": [{"site": "Cs", "mean": 1.42, "tensor": [[1.56, -0.07, -0.04], [-0.08, 1.34, -0.06], [-0.04, -0.08, 1.38]]}, {"site": "C1", "mean": -0.55, "tensor": [[-0.64, 0.08, -0.06], [0.14, -0.53, 0.08], [-0.06, 0.08, -0.48]]}, {"site": "C2", "mean": 0.15, "tensor": [[0.16, -0.27, 0.18], [-0.35, 0.25, -0.16], [0.24, -0.13, 0.04]]}, {"site": "C3", "mean": 0.16, "tensor": [[0.47, 0.06, -0.19], [0.02, -0.03, -0.11], [-0.19, -0.11, 0.05]]}, {"site": "O1", "mean": -1.46, "tensor": [[-1.77, -0.68, 0.13], [-0.41, -1.52, 0.04], [0.05, 0.09, -1.08]]}, {"site": "O2", "mean": -1.61, "tensor": [[-1.36, -0.15, 0.09], [-0.07, -1.82, 0.91], [0.01, 0.63, -1.66]]}, {"site": "O3", "mean": -1.39, "tensor": [[-1.08, -0.05, -0.22], [-0.05, -1.1, -0.3], [-0.07, -0.49, -1.99]]}, {"site": "N1", "mean": -0.49, "tensor": [[-0.94, -0.03, 0.07], [-0.1, -0.21, 0.21], [0.05, 0.15, -0.33]]}, {"site": "N2", "mean": -0.5, "tensor": [[-0.44, -0.41, -0.35], [-0.49, -0.59, -0.28], [-0.41, -0.29, -0.48]]}, {"site": "H1", "mean": 0.63, "tensor": [[0.51, 0.25, 0.36], [0.37, 0.61, 0.34], [0.44, 0.23, 0.78]]}, {"site": "H2", "mean": 0.22, "tensor": [[0.18, -0.01, -0.03], [0, 0.18, 0.07], [-0.07, 0.09, 0.29]]}, {"site": "H3", "mean": 0.15, "tensor": [[0.12, 0.02, 0.01], [0.03, 0.18, 0.11], [0.03, 0.07, 0.15]]}, {"site": "S", "mean": 3.28, "tensor": [[3.25, -0.15, 0.04], [0.14, 3.24, -0.34], [0.02, -0.03, 3.34]]}]}, "structure": {"cell": {"a": 8.794, "b": 7.986, "c": 9.612, "beta": 91.48}, "sites": [["Cs", "4e", 0.0913, 0.1723, 0.1931], ["C", "4e", 0.4035, 0.7412, 0.5744], ["C", "4e", 0.445, 0.6133, 0.665], ["C", "4e", 0.4602, 0.2118, 0.4887], ["O", "4e", 0.1158, 0.6832, 0.5718], ["O", "4e", 0.2024, 0.5453, 0.1549], ["O", "4e", 0.2121, 0.6111, 0.9081], ["N", "4e", 0.3438, 0.1963, 0.9412], ["N", "4e", 0.4052, 0.0903, 0.849], ["H", "4e", 0.3354, 0.0122, 0.7918], ["H", "4e", 0.3798, 0.5446, 0.7393], ["H", "4e", 0.4417, 0.1165, 0.5657], ["S", "4e", 0.22, 0.6774, 0.0492]], "relaxed_in": "r²SCAN+rVV10", "starting_structure": "a measured one from the Crystallography Open Database"}, "ground_state": {"method": "r²SCAN+rVV10", "program": "dft", "energy_above_hull_meV_per_atom": 215, "magnetic_order": "none"}, "run_times": {"this_property": ["HSE06 single point (52 atoms, 4 k-points): 25 s on 16 vCPUs (Intel Xeon).", "HSE06 DFPT permittivity and Born charges with their ground state (52 atoms, 4 k-points, further k-points of its own for the field's response): 94 s on 16 vCPUs (Intel Xeon).", "Together these used 32 vCPU-minutes."]}}